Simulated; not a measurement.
{"material": "amorphous Sc₀.₇Y₀.₃O₁.₅ on 4H-SiC", "family": "amorphous insulators on GaN and silicon carbide", "design": {"channel": "4H-SiC", "host": "Sc", "guest": "Y", "share": 0.3, "nitrogen": 0}, "what": "one cell of amorphous Sc₀.₇Y₀.₃O₁.₅", "formula": "Sc28Y12O60", "method": "Quenched from the melt with the learned potential PET-MAD, which also gave the vibrations, and relaxed with its cell in r²SCAN (our DFT code). The gap with vibrations is from one snapshot, so its difference from the gap at rest is noisy. A gap is at Γ. It passes over one filled level for every 20 anions, and up to as many empty ones that are spread over fewer than ten atoms. Our DFT code is version 0.2.0, and VASP is version 6.6.1, in our patched build r10. PET-MAD gives forces in two ways, as the gradient of its energy and by a quicker direct prediction, which needn't agree with it. This cell was quenched with the gradient, and the glasses in the method's own check against measurements with the direct forces. The optical permittivity is from r²SCAN in VASP.", "check_against_measurements": {"summary": "Barriers for holes were compared with 18 photoemission values from three groups, mostly of simple oxides on GaN. A change of insulator within one group's values was 0.63 eV off, against 1.03 eV for predicting no change, but among the metal oxides alone it was hardly better than predicting no change. Barriers for electrons failed the same check (1.6 eV off, no better than no change), and oxynitrides, the interface's own dipole and the other properties are unchecked.", "properties": {"barrier for holes": {"bar": "missed, with an error in a change of 0.63 eV, where 0.5 was allowed and predicting no change gives 1.03", "least_change_taken_as_resolved": "0.65 eV"}}, "failed": {"barrier for electrons": "an error in a change of 1.63 eV, against a bar of 0.50 and 1.60 for predicting no change"}}, "known_limit": "Against 12 measured cases on GaN and SiC, ten of this method's conduction edges were within about 0.8 eV, as often high as low. MgO's was about 3 eV too low, and that of an oxide of Al and Ti 1.5 eV too high. So a change in the barrier for electrons between insulators was no better than predicting none.", "caveats": ["By our own rule, a cell is partly crystallised if its cations' strongest Bragg peak is over half a perfect crystal's. Glassy ones have 0.15 to 0.4 of it, and some lie between.", "The hybrid's gaps of these glasses can miss those of real films by about 2 eV either way. Silica's is 9.9 eV against a measured 8.9 (Afanas'ev and Stesmans, 2000), and MgO's barriers on GaN are 2.3 eV for holes and 0.1 for electrons, against a measured 1.2 and 2.8 (Supardan and colleagues, 2019)."], "quench_ps": 14.1, "partly_crystallised": false, "density_g_cm3": 4.199, "optical_permittivity_zz": 4.123, "gap_ev": {"r2scan": 4.464, "hse06": 5.682, "dielectric_dependent_pbe0": 6.364, "dielectric_dependent_pbe0_with_vibrations": 6.135}, "cations": {"Sc": {"anions_around": 5.893, "median_bond_angstrom": 2.12}, "Y": {"anions_around": 6.417, "median_bond_angstrom": 2.297}}, "largest_force_left_ev_angstrom": 0.041, "structure_from_learned_potential": {"lattice_angstrom": [[10.938, 0.0, 0.0], [0.0, 10.938, 0.0], [0.0, 0.0, 10.938]], "sites_fractional": [["Y", 0.4612, 0.7959, 0.1726], ["Y", 0.343, 0.3764, 0.5083], ["O", 0.076, 0.492, 0.8117], ["Sc", 0.5199, 0.5681, 0.0015], ["Sc", 0.5679, 0.415, 0.7611], ["O", 0.3134, 0.2395, 0.8468], ["Y", 0.217, 0.8671, 0.8787], ["Sc", 0.1447, 0.1764, 0.8678], ["O", 0.4471, 0.7932, 0.5647], ["O", 0.3815, 0.9596, 0.2675], ["Sc", 0.2732, 0.5546, 0.2166], ["O", 0.8701, 0.814, 0.0909], ["Y", 0.7094, 0.1567, 0.7904], ["Sc", 0.909, 0.3995, 0.8078], ["O", 0.6651, 0.5347, 0.887], ["O", 0.7225, 0.7883, 0.5948], ["O", 0.2199, 0.0266, 0.7493], ["Y", 0.3114, 0.0572, 0.4306], ["O", 0.45, 0.2098, 0.3744], ["O", 0.2503, 0.195, 0.568], ["Sc", 0.7055, 0.6681, 0.7369], ["Sc", 0.0684, 0.2613, 0.5675], ["Y", 0.9236, 0.1364, 0.0489], ["O", 0.1763, 0.9041, 0.4805], ["O", 0.1206, 0.8728, 0.2037], ["O", 0.0674, 0.664, 0.5498], ["O", 0.1224, 0.56, 0.092], ["O", 0.9243, 0.3486, 0.4783], ["Sc", 0.0495, 0.6536, 0.7325], ["O", 0.8518, 0.5878, 0.424], ["Sc", 0.0335, 0.7216, 0.1434], ["O", 0.2463, 0.6955, 0.7753], ["Sc", 0.5767, 0.9116, 0.6393], ["O", 0.5696, 0.2724, 0.1329], ["Sc", 0.0359, 0.5024, 0.4174], ["Sc", 0.0871, 0.9809, 0.6233], ["Sc", 0.886, 0.7385, 0.5247], ["Y", 0.6267, 0.8936, 0.9324], ["O", 0.6066, 0.5197, 0.3901], ["Sc", 0.2304, 0.7148, 0.4593], ["O", 0.5355, 0.0327, 0.8028], ["O", 0.6396, 0.4988, 0.142], ["Y", 0.2325, 0.5358, 0.9262], ["Sc", 0.5445, 0.3764, 0.2867], ["Sc", 0.7174, 0.357, 0.0292], ["Sc", 0.7295, 0.6018, 0.2802], ["O", 0.0655, 0.7498, 0.9481], ["O", 0.3187, 0.4018, 0.0682], ["O", 0.0768, 0.0193, 0.9597], ["O", 0.4928, 0.2844, 0.6377], ["O", 0.9096, 0.0536, 0.2326], ["O", 0.0065, 0.8529, 0.7237], ["O", 0.3518, 0.5804, 0.5429], ["O", 0.6976, 0.0666, 0.6141], ["O", 0.8704, 0.5834, 0.687], ["O", 0.7468, 0.3483, 0.7073], ["O", 0.6073, 0.949, 0.1229], ["Sc", 0.5077, 0.6678, 0.4477], ["Sc", 0.3881, 0.1341, 0.7111], ["O", 0.7899, 0.7627, 0.8708], ["O", 0.1728, 0.1142, 0.279], ["Sc", 0.9286, 0.8745, 0.9121], ["O", 0.0254, 0.2407, 0.7454], ["O", 0.887, 0.5931, 0.1771], ["O", 0.3443, 0.8944, 0.023], ["O", 0.3632, 0.4207, 0.31], ["Y", 0.7496, 0.4496, 0.5339], ["Y", 0.5215, 0.0985, 0.2143], ["O", 0.8458, 0.2992, 0.166], ["O", 0.1371, 0.635, 0.3221], ["O", 0.5484, 0.7754, 0.7826], ["O", 0.1524, 0.4167, 0.5241], ["O", 0.372, 0.6913, 0.3241], ["O", 0.8734, 0.4789, 0.9731], ["O", 0.4225, 0.5158, 0.8398], ["O", 0.0054, 0.0939, 0.4948], ["O", 0.7983, 0.0136, 0.9184], ["O", 0.587, 0.5574, 0.637], ["Sc", 0.4211, 0.2735, 0.9932], ["Sc", 0.7858, 0.6419, 0.0119], ["O", 0.3658, 0.6399, 0.0749], ["O", 0.6779, 0.0694, 0.3463], ["O", 0.5832, 0.2908, 0.8989], ["O", 0.6095, 0.7192, 0.044], ["Sc", 0.2458, 0.9939, 0.1426], ["O", 0.0909, 0.3891, 0.2688], ["Sc", 0.0415, 0.9723, 0.3394], ["Sc", 0.4159, 0.6615, 0.7018], ["Y", 0.763, 0.9069, 0.2539], ["Sc", 0.9843, 0.4337, 0.1193], ["O", 0.3413, 0.1536, 0.1027], ["O", 0.8329, 0.2579, 0.9191], ["O", 0.6308, 0.7533, 0.311], ["O", 0.9103, 0.8485, 0.3845], ["Sc", 0.5919, 0.1603, 0.4995], ["O", 0.0864, 0.2679, 0.0379], ["O", 0.6799, 0.3027, 0.4119], ["Y", 0.8459, 0.2061, 0.3519], ["Sc", 0.2121, 0.2768, 0.1852], ["O", 0.4582, 0.0387, 0.5634]]}, "structure_after_r2scan": {"lattice_angstrom": [[10.632, 0.077, -0.208], [0.077, 11.119, -0.056], [-0.208, -0.056, 10.997]], "sites_fractional": [["Y", 0.4589, 0.7954, 0.1742], ["Y", 0.3481, 0.3791, 0.5097], ["O", 0.0629, 0.4994, 0.8107], ["Sc", 0.5202, 0.5684, 0.9983], ["Sc", 0.5725, 0.4183, 0.7613], ["O", 0.3153, 0.2419, 0.8446], ["Y", 0.2192, 0.8658, 0.8719], ["Sc", 0.1513, 0.1735, 0.8771], ["O", 0.4241, 0.7924, 0.5611], ["O", 0.3787, 0.9601, 0.267], ["Sc", 0.2782, 0.5552, 0.2189], ["O", 0.8739, 0.8146, 0.0896], ["Y", 0.7071, 0.154, 0.7936], ["Sc", 0.9138, 0.3829, 0.8217], ["O", 0.6646, 0.5504, 0.8763], ["O", 0.6904, 0.7765, 0.5716], ["O", 0.2181, 0.0305, 0.7499], ["Y", 0.3065, 0.0616, 0.4248], ["O", 0.4459, 0.206, 0.3713], ["O", 0.2539, 0.1995, 0.5657], ["Sc", 0.6989, 0.6717, 0.7315], ["Sc", 0.0709, 0.2661, 0.5746], ["Y", 0.9327, 0.1344, 0.0589], ["O", 0.1759, 0.9106, 0.4832], ["O", 0.1241, 0.8722, 0.2098], ["O", 0.067, 0.6713, 0.5438], ["O", 0.1227, 0.557, 0.0927], ["O", 0.9269, 0.3514, 0.4775], ["Sc", 0.0461, 0.6572, 0.7231], ["O", 0.8512, 0.5825, 0.4133], ["Sc", 0.0393, 0.7211, 0.1463], ["O", 0.2407, 0.6918, 0.7759], ["Sc", 0.5647, 0.91, 0.6389], ["O", 0.5753, 0.2613, 0.1363], ["Sc", 0.0422, 0.5058, 0.419], ["Sc", 0.0827, 0.9822, 0.6229], ["Sc", 0.873, 0.7311, 0.5135], ["Y", 0.6228, 0.893, 0.9339], ["O", 0.6049, 0.5196, 0.3849], ["Sc", 0.2399, 0.723, 0.4572], ["O", 0.5331, 0.0339, 0.8034], ["O", 0.6297, 0.487, 0.1385], ["Y", 0.2281, 0.54, 0.927], ["Sc", 0.5447, 0.3715, 0.2861], ["Sc", 0.7205, 0.3472, 0.0396], ["Sc", 0.7227, 0.5982, 0.2675], ["O", 0.0746, 0.7525, 0.9574], ["O", 0.3274, 0.404, 0.0683], ["O", 0.09, 0.0191, 0.9734], ["O", 0.4996, 0.281, 0.6406], ["O", 0.9043, 0.0503, 0.2341], ["O", 0.0164, 0.8579, 0.7346], ["O", 0.3469, 0.58, 0.5385], ["O", 0.6993, 0.0589, 0.6204], ["O", 0.8626, 0.6071, 0.6647], ["O", 0.7553, 0.3537, 0.7117], ["O", 0.6042, 0.9455, 0.1226], ["Sc", 0.5254, 0.6764, 0.4558], ["Sc", 0.3846, 0.1389, 0.7072], ["O", 0.7907, 0.7664, 0.8655], ["O", 0.166, 0.1174, 0.269], ["Sc", 0.9311, 0.8748, 0.9178], ["O", 0.0292, 0.239, 0.7516], ["O", 0.8858, 0.5954, 0.1722], ["O", 0.347, 0.8952, 0.0219], ["O", 0.3599, 0.4139, 0.3102], ["Y", 0.7525, 0.4508, 0.5319], ["Y", 0.5182, 0.0937, 0.2143], ["O", 0.8525, 0.2957, 0.174], ["O", 0.1387, 0.6354, 0.3199], ["O", 0.5397, 0.7791, 0.7785], ["O", 0.1548, 0.4196, 0.5366], ["O", 0.3791, 0.6904, 0.3247], ["O", 0.8656, 0.4681, 0.9788], ["O", 0.4197, 0.5155, 0.836], ["O", 0.0058, 0.1009, 0.4935], ["O", 0.7978, 0.0125, 0.9241], ["O", 0.5816, 0.5549, 0.6325], ["Sc", 0.4247, 0.2739, 0.9946], ["Sc", 0.7917, 0.6425, 0.0027], ["O", 0.3661, 0.6406, 0.0738], ["O", 0.6784, 0.066, 0.3507], ["O", 0.5867, 0.2996, 0.9016], ["O", 0.6182, 0.7143, 0.0505], ["Sc", 0.2369, 0.9951, 0.1339], ["O", 0.0988, 0.393, 0.2734], ["Sc", 0.0419, 0.9697, 0.3408], ["Sc", 0.4071, 0.6562, 0.6979], ["Y", 0.7636, 0.9036, 0.2518], ["Sc", 0.9867, 0.4348, 0.125], ["O", 0.3373, 0.1533, 0.0961], ["O", 0.8363, 0.248, 0.9261], ["O", 0.6355, 0.7517, 0.311], ["O", 0.9115, 0.8528, 0.3905], ["Sc", 0.5946, 0.154, 0.4993], ["O", 0.0887, 0.2737, 0.0384], ["O", 0.6775, 0.2994, 0.4171], ["Y", 0.8487, 0.2028, 0.3563], ["Sc", 0.2213, 0.2793, 0.1898], ["O", 0.4554, 0.0395, 0.5609]]}, "run_times": ["r²SCAN and HSE06 on the channel's crystal in our DFT code (8 atoms): 8 s on 16 vCPUs (Intel Xeon).", "melt and quench of the insulator on the channel with PET-MAD, 10 runs (280 atoms): 1,097 to 1,661 s each on 16 vCPUs (AMD EPYC).", "r²SCAN relaxation of the stack in our DFT code, 10 runs (376 atoms): 222 to 621 s each on 16 vCPUs (AMD EPYC, Intel Xeon).", "melt, quench and vibrations of the glass with PET-MAD, on its energy's gradient, 6 runs (100 atoms): 3,804 to 4,006 s each on 4 vCPUs (AMD EPYC).", "r²SCAN relaxation of the glass in our DFT code, 6 runs (100 atoms): 79 to 200 s each on 16 vCPUs (AMD EPYC, Intel Xeon).", "levels of the glass in our DFT code, once with HSE06 and twice with dielectric-dependent PBE0, 6 runs (100 atoms): 194 to 535 s each on 16 vCPUs (AMD EPYC, Intel Xeon)."]}